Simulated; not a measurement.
{"formula": "Tl3UCl7", "space_group": "P1", "property": "effective masses", "method": {"name": "r²SCAN+U without spin–orbit coupling or phonons, as the bare bands' conductivity masses, averaged over each edge's carriers at 300 K", "program": "The DFT code and BoltzTraP2 26.3.1"}, "notes": ["A carrier's mass is the harmonic mean over directions.", "The distance to the next band is the least at one k-point, among the states within 0.1 eV of the edge.", "A density-of-states mass is that of one band with both spins which would hold as many carriers.", "The moments are held in their order, which a real crystal may have lost at 300 K. Another order, even of nearly the same energy, can halve or double a heavy mass.", "Values are capped at 50 mₑ. A heavier mass is only rough, and the interpolation's noise can make it far too light.", "These masses can depend strongly on the U, and with the same U two codes differed by a quarter in one of our tests. Real carriers in such a crystal may hop as small polarons, which are left out.", "In reality an actinide's 5f bands are much changed by spin–orbit coupling and by correlation, which are left out, so the figures for any edge that is made of them are only a rough guide.", "Coordinates of k are in the reciprocal axes of the conventional cell.", "The remaining notes are on the crystal's structure and ground state.", "The ground state's moments on uranium are the spins alone, without the orbital moments that spin–orbit coupling brings. The real moments on uranium, and their order, may be quite different, or they may vanish.", "An order of f orbitals can distort a crystal far more here than it really does.", "In our tests on UO₂, CeO₂ and CeF₃, the gap in r²SCAN+U was about 1 to 3 eV too narrow (against the measured gaps in Chen and Kaltsoyannis, J. Phys. Chem. C 126, 11426, 2022; Lukens et al., Chemical Science, 2023; and Itoh et al., Journal of Luminescence, 2009).", "With spin–orbit coupling a gap in r²SCAN+U is usually too narrow, so it needn't be nearer the real one than the gap without.", "r²SCAN+U can choose the wrong magnetic order, or give one to a crystal that really has none."], "caution": "Some of these results are doubtful; see the notes after them.", "structure": {"cell": {"a": 7.229, "b": 7.236, "c": 8.265, "alpha": 110.21, "beta": 112.94, "gamma": 97.58}, "sites": [["Tl", "1a", 0, 0, 0], ["Tl", "1a", 0.1228, 0.7182, 0.4065], ["Tl", "1a", 0.7077, 0.273, 0.4064], ["U", "1a", 0.4176, 0.44, 0.8517], ["Cl", "1a", 0.051, 0.1132, 0.6819], ["Cl", "1a", 0.1335, 0.6357, 0.7722], ["Cl", "1a", 0.3561, 0.4394, 0.1513], ["Cl", "1a", 0.3659, 0.1347, 0.4916], ["Cl", "1a", 0.5705, 0.6361, 0.6824], ["Cl", "1a", 0.7008, 0.8063, 0.1549], ["Cl", "1a", 0.727, 0.2924, 0.9891]], "relaxed_in": "r²SCAN+U (U = 1 eV on uranium)", "starting_structure": "a calculated one from the Alexandria database"}, "values": {"electron_mass_mₑ": 30, "electron_masses_by_direction_mₑ": {"at 8° from [1−10]": 17, "at 6° from c": 29, "at 17° from [111]": "over 50"}, "electron_density_of_states_mass_mₑ": 11, "effective_density_of_conduction_states_at_300_K_per_cm3": 8.7e+20, "conduction_bottom_at": "zone-boundary point k = (0.5, 0.5, −0.5)", "distance_to_the_next_conduction_band_of_its_spin_eV": 0.18, "distance_to_the_conduction_bottom_of_the_other_spin_eV": 1.04, "hole_mass_mₑ": 4.5, "hole_masses_by_direction_mₑ": {"at 19° from [111]": 2.4, "at 5° from b": 8.0, "at 10° from [10−1]": 8.3}, "hole_density_of_states_mass_mₑ": 2.4, "effective_density_of_valence_states_at_300_K_per_cm3": 9.2e+19, "valence_top_at": "Γ", "distance_to_the_next_valence_band_of_its_spin_eV": 0.06, "distance_to_the_valence_top_of_the_other_spin_eV": 0.61}, "ground_state": {"method": "r²SCAN+U", "program": "dft", "energy_above_hull_meV_per_atom": 21, "magnetic_order": "ferromagnetic", "kind_of_order_is_decided_in_this_method": false}, "notes_on_the_results": {"notes": ["Electrons, whose edge lies at the zone-boundary point k = (0.5, 0.5, −0.5): 16.9 mₑ at 8° from [1−10], 28.7 at 6° from c and 230 at 17° from [111], with a harmonic mean of 30.5. Their density-of-states mass, that of one band with both spins which would hold as many carriers as all their valleys do, is 10.7 mₑ. At the edge's own wavevector, the next band of its spin lies 0.26 eV higher. Among the states within 0.1 eV of the edge, that vertical distance falls to about 0.18 eV. The other spin's edge lies about 1.04 eV higher.", "The gap of these bands, 1.64 eV, is well under HSE06's, 2.94, so their edges may be other states than the real ones, or have other shapes.", "The remaining notes are on the crystal's structure and ground state.", "The crystal's relaxation began in space group Cm with 11 atoms in the primitive cell, and didn't keep that symmetry.", "Started from a learned potential's guess instead, DFT relaxes the crystal into another form, with space group Cm and 33.33 Å³ per atom, which is 9 meV per atom lower, and which the energy above the hull doesn't count.", "The magnetic order is undecided, since the lowest states are too close to rank with confidence. The spins lie 7.2 Å or more apart and hardly couple, so they would be paramagnetic at all but the lowest temperatures.", "The gap depends on the order: in r²SCAN+U and on the same k-points, another state, with opposed spins and no net moment, has a gap that is 0.11 eV wider."], "on_the_method": {"known_error": "We have no test on magnets or on bands as narrow as its electrons' and holes', whose masses depend strongly on the functional and the U, and whose real carriers often hop as small polarons."}}, "run_times": {"this_property": ["r²SCAN+U single point with band energies, 6 runs (11 atoms, 150 k-points, spin-polarised): from 85 s (bands at 7 k-points) to 3.9 min (bands at 320 k-points) on 16 vCPUs (Intel Xeon), summing to 17 min.", "BoltzTraP2, band interpolation and Boltzmann transport (11 atoms, 5 bands, 364 irreducible k-points): 7 s on 4 vCPUs (AMD EPYC).", "Together these used 4.4 vCPU-hours."]}}